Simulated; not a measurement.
{"formula": "Cs2PaCl6", "space_group": "Fm-3m", "property": "phonon spectrum", "method": {"name": "harmonic phonons by finite displacements in r²SCAN+rVV10", "program": "The DFT code for the forces and phonopy 4.13 for the interpolation, with our own scripts for the force constants and sums", "known_error": "In our tests of r²SCAN on magnetic insulators, mostly with a U, the highest optical frequency at Γ, without any longitudinal shift, was typically 1% from the measured one and at worst 35% (17 crystals), and the entropy, which lacks the spins' part, up to 22% too low (4)."}, "notes": ["The force constants are from frozen waves at 3 distinct wavevectors, on a superlattice that is at least 14 Å across.", "The LO–TO splitting is from Born charges and ε∞ found by perturbation theory with PBEsol+U, on the crystal as relaxed in PBEsol+U, with a U of 4 eV on Pa, so the longitudinal modes and the highest frequency are less sure than the rest.", "The sums over the modes are given whether or not the crystal survives to each temperature, and leave out anharmonicity, thermal expansion and the spins' part.", "An instability between the calculated wavevectors could be missed, as could a weak one to a uniform strain.", "The Debye temperature is that of a Debye spectrum with the same mean frequency, and can lie far from the usual one, which rests on the sound waves.", "The dispersion's lines are in the reciprocal axes of the conventional cell, and run from Γ up to the wave that doubles the primitive cell. A point with * is interpolated, which is least sure for the lowest branches, and can make a real mode imaginary. At ζ = 0 the longitudinal modes have their shift for that direction.", "The vibrations are calculated without spin–orbit coupling, which can shift them with such heavy atoms.", "The remaining notes are on the crystal's structure and ground state.", "Few compounds of Pa have been made, so a missing competing phase is likelier than usual.", "A partly filled 5f shell has several states in r²SCAN, and a calculation can end in one that is up to 0.1 eV per atom above the lowest, with another gap and another ranking of the magnetic orders.", "r²SCAN puts the filled 5f levels of protactinium too high and the empty ones too low, so the real gap may be much wider than r²SCAN's, as it was by 1.5 to 2 eV in our tests of three dioxides.", "With spin–orbit coupling a gap in r²SCAN+rVV10 is usually too narrow, so it needn't be nearer the real one than the gap without.", "r²SCAN+rVV10 can choose the wrong magnetic order, or give one to a crystal that really has none."], "caution": "The crystal's structure or ground state is in some doubt; see the notes after the results.", "structure": {"cell": {"a": 10.554}, "sites": [["Cs", "8c", 0.25, 0.25, 0.25], ["Pa", "4a", 0, 0, 0], ["Cl", "24e", 0.2502, 0, 0]], "relaxed_in": "r²SCAN+rVV10", "starting_structure": "a calculated one from the Alexandria database"}, "values": {"has_imaginary_modes": false, "highest_frequency_cm-1": 309, "optical_frequencies_at_gamma_cm-1": [41, 41, 41, 49, 49, 49, 57, 57, 57, 91, 91, 91, 109, 109, 109, 128, 128, 128, 251, 251, 275, 275, 275, 309], "frequencies_at_zone_boundary_cm-1": {"L": [24, 24, 44, 44, 46, 56, 57, 57, 57, 59, 64, 64, 81, 94, 94, 108, 108, 122, 122, 124, 130, 260, 260, 265, 265, 304, 304], "X": [34, 34, 42, 42, 43, 46, 53, 58, 58, 62, 77, 77, 93, 93, 94, 108, 108, 115, 115, 117, 134, 251, 275, 275, 277, 280, 303]}, "dispersion_cm-1": {"(ζ, 0, 0)": {"ζ = 0": [0, 0, 0, 41, 41, 41, 49, 49, 49, 57, 57, 65, 91, 91, 91, 109, 109, 127, 128, 128, 128, 251, 251, 275, 275, 301, 309], "ζ = 1/2*": [22, 22, 36, 42, 46, 46, 48, 55, 55, 62, 62, 62, 92, 92, 92, 109, 109, 122, 123, 123, 131, 251, 260, 275, 275, 292, 307], "ζ = 1": [34, 34, 42, 42, 43, 46, 53, 58, 58, 62, 77, 77, 93, 93, 94, 108, 108, 115, 115, 117, 134, 251, 275, 275, 277, 280, 303]}, "(ζ, ζ, 0)": {"ζ = 0": [0, 0, 0, 41, 41, 41, 49, 49, 49, 57, 57, 65, 91, 91, 91, 109, 109, 127, 128, 128, 128, 251, 251, 275, 275, 301, 309], "ζ = 1/2*": [24, 31, 43, 43, 45, 52, 53, 57, 58, 61, 62, 65, 86, 93, 98, 104, 109, 117, 123, 128, 128, 255, 259, 265, 276, 297, 305], "ζ = 1": [34, 34, 42, 42, 43, 46, 53, 58, 58, 62, 77, 77, 93, 93, 94, 108, 108, 115, 115, 117, 134, 251, 275, 275, 277, 280, 303]}, "(ζ, ζ, ζ)": {"ζ = 0": [0, 0, 0, 41, 41, 41, 49, 49, 49, 57, 57, 65, 91, 91, 91, 109, 109, 127, 128, 128, 128, 251, 251, 275, 275, 301, 309], "ζ = 1/4*": [16, 16, 34, 45, 45, 48, 49, 52, 52, 59, 59, 63, 87, 93, 93, 107, 107, 125, 126, 126, 130, 254, 254, 271, 271, 301, 308], "ζ = 1/2": [24, 24, 44, 44, 46, 56, 57, 57, 57, 59, 64, 64, 81, 94, 94, 108, 108, 122, 122, 124, 130, 260, 260, 265, 265, 304, 304]}}, "density_of_states": {"bin_width_cm-1": 20, "percent_of_modes": [1, 7, 26, 10, 11, 12, 10, 0, 0, 0, 0, 0, 6, 9, 3, 4]}, "mean_frequency_cm-1": 120, "mean_frequency_by_element_cm-1": {"Cs": 49, "Pa": 103, "Cl": 146}, "debye_temperature_of_the_mean_frequency_K": 230, "widest_gap_cm-1": 117, "branch_groups": [{"branches": 15, "range_cm-1": [0, 98], "kinetic_energy_percent": {"Cl": 47, "Cs": 40, "Pa": 13}}, {"branches": 6, "range_cm-1": [104, 134], "kinetic_energy_percent": {"Cl": 92}}, {"branches": 6, "range_cm-1": [251, 309], "kinetic_energy_percent": {"Cl": 89, "Pa": 11}}], "zero_point_energy_meV_per_atom": 22.3, "vibrational_free_energy_meV_per_atom": {"50 K": 20, "100 K": 12, "200 K": -19, "298 K": -61, "600 K": -233, "1000 K": -521}, "vibrational_entropy_J_per_K_mol_atoms": {"50 K": 10.3, "100 K": 21.6, "200 K": 36.3, "298 K": 45.6, "600 K": 62.7, "1000 K": 75.4}, "isochoric_heat_capacity_J_per_K_mol_atoms": {"50 K": 13.3, "100 K": 19.1, "200 K": 22.9, "298 K": 23.9, "600 K": 24.7, "1000 K": 24.8}, "isochoric_specific_heat_at_298_K_J_per_g_K": 0.304, "mean_on_site_force_constant_N_per_m": {"Cs": 21, "Pa": 267, "Cl": 61}, "rms_displacement_along_one_axis_at_298_K_Å": {"Cs": 0.178, "Pa": 0.141, "Cl": 0.186}, "rms_displacement_along_one_axis_at_0_K_Å": {"Cs": 0.053, "Pa": 0.038, "Cl": 0.07}}, "ground_state": {"method": "r²SCAN+rVV10", "program": "dft", "energy_above_hull_meV_per_atom": 11, "magnetic_order": "ferromagnetic", "kind_of_order_is_decided_in_this_method": false}, "notes_on_the_results": {"notes": ["The optical frequencies at Γ are without the shift of the longitudinal modes, which takes none above the highest.", "The zone's boundary is listed only where a wave doubles the cell. The softest mode there has 39% of its kinetic energy on Pa, 34% on Cs and 27% on Cl, and moves the atoms mostly across the wavevector. Pa moves furthest.", "The forces are those of its calculated ferromagnetic order at 0 K.", "The remaining notes are on the crystal's structure and ground state.", "The crystal lies 11 meV per atom above another structure of this formula, one built by analogy with a form of Cs₂UCl₆, in space group P-3m1.", "The ground state's moments on protactinium are the spins alone, without the orbital moments that spin–orbit coupling brings. The real moments on protactinium, and their order, may be quite different, or they may vanish.", "The magnetic order is undecided, since the lowest states are too close to rank with confidence. The spins lie 7.5 Å or more apart and hardly couple, so they would be paramagnetic at all but the lowest temperatures.", "The gap depends on the order: in r²SCAN+rVV10 and on the same k-points, another state, with opposed spins and no net moment, has a gap that is 0.05 eV wider."]}, "run_times": {"this_property": ["r²SCAN+rVV10 single point (9 atoms, 128 k-points, spin-polarised): 69 s on 4 vCPUs (Intel Xeon).", "r²SCAN+rVV10 single point, 11 runs (spin-polarised): from 1.8 min to 14 min (both of those: 9 atoms, 128 k-points) on 16 vCPUs, summing to 62 min.", "PBEsol+U single point, 5 runs (9 atoms, spin-polarised): from 6 s (3×3×3 k-mesh) to 15 s (5×5×5 k-mesh) on 4 vCPUs (Intel Xeon), summing to 43 s.", "PBEsol+U search for the lowest filling of the orbitals, 2 runs (9 atoms, 2×2×2 k-mesh, spin-polarised, light settings): 6 s each on 4 vCPUs (Intel Xeon).", "PBEsol+U relaxation (9 atoms, 3×3×3 k-mesh, spin-polarised, 5 steps): 32 s on 4 vCPUs (Intel Xeon).", "PBEsol+U single point with band energies, 2 runs (9 atoms, 5×5×5 k-mesh, spin-polarised): 18 s (bands at 13 k-points) and 24 s (bands at 22 k-points) on 4 vCPUs (Intel Xeon).", "PBEsol+U DFPT permittivity and Born charges with their ground state (9 atoms, 3×3×3 k-mesh, 4×4×4 k-mesh for the field's response in a reduced basis, 8×8×8 k-mesh for the sum of the electric susceptibility, spin-polarised): 3.8 min on 4 vCPUs (Intel Xeon).", "phonopy, phonon spectrum and thermal properties from given force constants (9 atoms): 2 s on 4 vCPUs (Intel Xeon).", "phonopy, phonon density of states from given force constants (9 atoms): 2 s on 4 vCPUs (Intel Xeon).", "phonopy, phonon dispersion from given force constants (9 atoms): 1 s on 4 vCPUs (Intel Xeon).", "Together these used 17 vCPU-hours."]}}